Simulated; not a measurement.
{"formula": "AlMoSbO6", "space_group": "P-31c", "property": "relaxed structure and formation energy", "method": {"name": "r²SCAN", "program": "dft", "known_error": "On oxides and halides in our tests, it missed measured formation enthalpies by 0.07 eV per atom and volumes by 1% on average. Its competing phases and elements may have used any of our builds. Put on one zero, their energies agreed within 0.13 meV per atom in nine of ten, but about one magnetic run in fifty ended in another state."}, "notes": ["A learned potential took the relaxation's first steps, and DFT finished it. No distortion of lower symmetry was looked for, except any that an order of spins or orbitals brings, so the crystal may be unstable against one.", "The values with spin–orbit coupling rest on a further run, with no atom moved and the spins started along c. All the others leave it out.", "The hull is built from a list of measured and predicted phases of these elements, in the same method. Most of those were relaxed by a learned potential and then loosely by DFT, which in a few left the potential's cell as it was.", "In our tests the cohesive energies of 22 transition metals missed by 0.4 eV per atom on average, and a compound carries its elements' errors in proportion.", "The formation energy is relative to fcc Al, bcc Mo, rhombohedral Sb and O₂ molecules.", "Our list of phases has no other structure of this formula, so none was compared.", "Its gap is called direct or indirect in the zone of the magnetic cell, which is 4 times as large as the crystal's primitive cell and folds its bands.", "r²SCAN can choose the wrong magnetic order, or give one to a crystal that really has none."], "caution": "Some of these results are doubtful; see the notes after them.", "values": {"formation_energy_eV_per_atom": -2.129, "energy_above_hull_meV_per_atom": 127, "cohesive_energy_eV_per_atom": 5.33, "band_gap_eV": 0.56, "gap_is_direct": false, "least_direct_gap_eV": 0.59, "density_g_per_cm3": 5.97, "volume_Å3_per_atom": 10.52, "magnetic_order": "antiferromagnetic", "kind_of_order_is_decided_in_this_method": true, "net_moment_μB_per_formula_unit": 0.0, "formation_energy_with_spin_orbit_eV_per_atom": -2.125, "band_gap_with_spin_orbit_eV": 0.55, "dimensions_of_bonding": 3, "is_polar": false, "nearest_neighbours_Å": {"Al–O": 1.9, "Sb–O": 1.99, "Mo–O": 2.05}, "neighbours": {"Al": "6 O at 1.90 Å [AlO₆ octahedron, angles 87 to 93°]", "Mo": "6 O at 2.05 Å [MoO₆ octahedron]", "Sb": "6 O at 1.99 Å [SbO₆ octahedron, angles 83 to 95°]", "O": "1 Al at 1.90 Å, 1 Sb at 1.99 Å and 1 Mo at 2.05 Å"}, "shortest_distances_of_other_pairs_Å": {"Al–Sb": 2.87, "Al–Mo": 3.62, "Mo–Sb": 3.62}, "lowest_mixture_of_other_formulas": [{"formula": "AlSbO3", "space_group": "R-3", "share_of_atoms": 0.385, "formation_energy_eV_per_atom": -2.375, "structure_is_from": "Alexandria"}, {"formula": "Mo10Sb2O31", "space_group": "Pma2", "share_of_atoms": 0.367, "formation_energy_eV_per_atom": -2.034, "structure_is_from": "the Materials Project"}, {"formula": "Al2Mo3O12", "space_group": "Pbcn", "share_of_atoms": 0.145, "formation_energy_eV_per_atom": -2.462, "structure_is_from": "the Materials Project"}, {"formula": "AlSbO4", "space_group": "I4_1md", "share_of_atoms": 0.103, "formation_energy_eV_per_atom": -2.314, "structure_is_from": "OQMD"}], "energy_above_that_mixture_meV_per_atom": 127}, "structure": {"cell": {"a": 4.972, "c": 8.845}, "sites": [["Al", "2c", "1/3", "2/3", 0.25], ["Mo", "2b", 0, 0, 0], ["Sb", "2d", "2/3", "1/3", 0.25], ["O", "12i", 0.0131, 0.3458, 0.1324]], "relaxed_in": "r²SCAN", "before_relaxation": {"source": "a calculated one from the Alexandria database", "space_group": "P-31c", "cell": {"a": 5.033, "c": 9.021}, "sites": [["Al", "2c", "1/3", "2/3", 0.25], ["Mo", "2b", 0, 0, 0], ["Sb", "2d", "2/3", "1/3", 0.25], ["O", "12i", 0.0132, 0.3485, 0.1332]]}}, "notes_on_the_results": {"notes": ["Through its 6 O, Al shares edges with 3 Sb, and corners with 6 Mo. Through its 6 O, Mo shares corners with 6 Al and 6 Sb. Through its 6 O, Sb shares edges with 3 Al, and corners with 6 Mo.", "In rougher runs, whose k-points may differ, another magnetic order lies only 3.1 meV per Mo above the one that is given, and has a gap in r²SCAN that is about 0.3 eV narrower.", "Without a U, the gap in r²SCAN of a compound with moments on an open d shell can be several times too narrow."]}, "run_times": {"relaxation_and_ground_state": ["The learned potential PET-MAD, first guess at the structure, which DFT may not use (18 atoms): 16 s on 4 vCPUs (AMD EPYC).", "r²SCAN single point, 7 runs (18 atoms): from 6 s (75 k-points, light settings) to 12 s (96 k-points, spin-polarised, light settings) on 4 vCPUs (AMD EPYC), summing to 64 s.", "r²SCAN single point, 10 runs (spin-polarised): from 8 s (36 atoms, 48 k-points, light settings) to 68 s (72 atoms, 96 k-points) on 16 vCPUs (AMD EPYC), summing to 3.4 min.", "r²SCAN relaxation, 3 runs (spin-polarised): from 14 s (18 atoms, 144 k-points, 6 steps) to 57 s (72 atoms, 36 k-points, 5 steps) on 16 vCPUs (AMD EPYC), summing to 95 s.", "r²SCAN single point with band energies, 3 runs (72 atoms, spin-polarised): from 38 s (16 k-points, bands at 16 k-points) to 2.8 min (96 k-points, bands at 76 k-points) on 16 vCPUs, summing to 5.8 min.", "r²SCAN+SOC single point with band energies (72 atoms, 16 k-points, bands at 16 k-points): 2.6 min on 16 vCPUs (AMD EPYC).", "Together these used 3.7 vCPU-hours."]}}